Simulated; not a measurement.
{"series": "added H, on bare Cu(111)", "what_changes": "the coverage", "about": "These values are gathered from the members' own records, and the series may have further members that aren't given here. A pair of members is compared in the methods that have both. The methods disagree on it if two put it in opposite orders, each by more than any stated margin, and it's otherwise too close to tell if one is within that margin. Signs are counted likewise. A percentage is null where the mean size is within the margin. Agreement between methods doesn't show that they're right.", "quantities": [{"quantity": "the mean energy of 1/2 H₂(g) → H(surface), in eV", "methods_and_checks": ["r²SCAN+rVV10, on the lowest structures that a search on learned potentials and DFT's relaxations found. A mean or a change counts from the starting surface. RPBE and rev-vdW-DF2 are single points on the r²SCAN+rVV10 structures and lattice, and of those only rev-vdW-DF2 has dispersion. The cell keeps the untreated lattice, so a modified layer can be strained. Energies have no zero-point, thermal or spin–orbit terms, and none is a barrier. Against measurements, r²SCAN+rVV10 overbound atoms on metals by a mean 12% of their bonds (28% for halogens), where RPBE erred by 5%, and its shifts of levels were off by 38%. Both missed our marks."], "members": [{"member": "1.5 per nm², or 1/12 for each (1×1) cell of the unreconstructed face", "note": "The added atoms lie on the surface, and break none of its back bonds.", "r²SCAN+rVV10": -0.37, "RPBE": -0.06, "rev-vdW-DF2": -0.2}, {"member": "4.6 per nm², or 1/4 for each (1×1) cell of the unreconstructed face", "note": "The added atoms lie on the surface, and break none of its back bonds.", "r²SCAN+rVV10": -0.37, "RPBE": -0.07, "rev-vdW-DF2": -0.21}, {"member": "6.1 per nm², or 1/3 for each (1×1) cell of the unreconstructed face", "note": "The added atoms lie on the surface, and break none of its back bonds.", "r²SCAN+rVV10": -0.37, "RPBE": -0.08, "rev-vdW-DF2": -0.21}, {"member": "9.1 per nm², or 1/2 for each (1×1) cell of the unreconstructed face", "note": "The added atoms lie on the surface, and break none of its back bonds.", "r²SCAN+rVV10": -0.36, "RPBE": -0.07, "rev-vdW-DF2": -0.21}, {"member": "13.7 per nm², or 3/4 for each (1×1) cell of the unreconstructed face", "note": "The added atoms lie on the surface, and break none of its back bonds.", "r²SCAN+rVV10": -0.33, "RPBE": -0.03, "rev-vdW-DF2": -0.17}, {"member": "18.2 per nm², or 1 for each (1×1) cell of the unreconstructed face", "note": "The added atoms lie on the surface, and break none of its back bonds.", "r²SCAN+rVV10": -0.24, "RPBE": 0.06, "rev-vdW-DF2": -0.09}, {"member": "27.3 per nm², or 3/2 for each (1×1) cell of the unreconstructed face", "note": "Back bonds broken in the cell: 16. Added atoms that lie beneath a neighbour: 6. Atoms other than H, N, O, S and halogens that lie over 1.2 Å from the starting places that they best match: 12 Cu (up to 1.6 Å). With so many moved, another matching of the atoms could give far fewer broken and new bonds. New bonds among the surface's own atoms: 8 Cu–Cu. All the atoms left in one of its planes have slid sideways, and so changed their partners.", "r²SCAN+rVV10": -0.03, "RPBE": 0.23, "rev-vdW-DF2": 0.09}], "agreement": {"margin": 0.03, "all methods": {"on_each_member's_sign": {"agree": 4, "disagree": 1, "too_close_to_tell": 2}, "on_each_pair's_order": {"agree": 13, "disagree": 0, "too_close_to_tell": 8}}, "RPBE against r²SCAN+rVV10": {"on_each_member's_sign": {"agree": 4, "disagree": 1, "too_close_to_tell": 2}, "on_each_pair's_order": {"agree": 13, "disagree": 0, "too_close_to_tell": 8}, "mean_difference": 0.293, "mean_absolute_difference_as_percent_of_the_mean_size": 99.0, "mean_absolute_difference_in_changes_between_members_as_percent_of_their_mean_size": 13.6}, "rev-vdW-DF2 against r²SCAN+rVV10": {"on_each_member's_sign": {"agree": 6, "disagree": 0, "too_close_to_tell": 1}, "on_each_pair's_order": {"agree": 13, "disagree": 0, "too_close_to_tell": 8}, "mean_difference": 0.153, "mean_absolute_difference_as_percent_of_the_mean_size": 51.7, "mean_absolute_difference_in_changes_between_members_as_percent_of_their_mean_size": 13.6}}}, {"quantity": "the change of the work function, in eV", "methods_and_checks": [{"for": ["1.5 per nm², or 1/12 for each (1×1) cell of the unreconstructed face", "4.6 per nm², or 1/4 for each (1×1) cell of the unreconstructed face", "6.1 per nm², or 1/3 for each (1×1) cell of the unreconstructed face", "9.1 per nm², or 1/2 for each (1×1) cell of the unreconstructed face", "13.7 per nm², or 3/4 for each (1×1) cell of the unreconstructed face", "18.2 per nm², or 1 for each (1×1) cell of the unreconstructed face"], "about": "r²SCAN+rVV10, on the lowest structures that a search on learned potentials and DFT's relaxations found. A mean or a change counts from the starting surface. RPBE and rev-vdW-DF2 are single points on the r²SCAN+rVV10 structures and lattice, and of those only rev-vdW-DF2 has dispersion. The cell keeps the untreated lattice, so a modified layer can be strained. Energies have no zero-point, thermal or spin–orbit terms, and none is a barrier. Against measurements, r²SCAN+rVV10 overbound atoms on metals by a mean 12% of their bonds (28% for halogens), where RPBE erred by 5%, and its shifts of levels were off by 38%. Both missed our marks."}, {"for": ["27.3 per nm², or 3/2 for each (1×1) cell of the unreconstructed face"], "about": "r²SCAN+rVV10, on the lowest structures that a search on learned potentials and DFT's relaxations found. A mean or a change counts from the starting surface. RPBE and rev-vdW-DF2 are single points on the r²SCAN+rVV10 structures and lattice, and of those only rev-vdW-DF2 has dispersion. The cell keeps the untreated lattice, so a modified layer can be strained. Energies have no zero-point, thermal or spin–orbit terms, and none is a barrier. Against measurements, r²SCAN+rVV10 overbound atoms on metals by a mean 12% of their bonds (28% for halogens), where RPBE erred by 5%, and its shifts of levels were off by 38%. Both missed our marks. A rebuilt layer's shift of levels depends on the structure that its search ended in, which all the methods share. In 76 such layers a second search moved it by a mean 22% (0.24 eV) in r²SCAN+rVV10, and by up to 2 eV, with a change of sign. It moved 78 plain overlayers' shifts by a mean 4%, and seven of those by 0.05 to 0.5 eV."}], "members": [{"member": "1.5 per nm², or 1/12 for each (1×1) cell of the unreconstructed face", "r²SCAN+rVV10": -0.03, "RPBE": -0.02, "rev-vdW-DF2": -0.02}, {"member": "4.6 per nm², or 1/4 for each (1×1) cell of the unreconstructed face", "r²SCAN+rVV10": -0.02, "RPBE": 0.0, "rev-vdW-DF2": -0.02}, {"member": "6.1 per nm², or 1/3 for each (1×1) cell of the unreconstructed face", "r²SCAN+rVV10": -0.01, "RPBE": 0.0, "rev-vdW-DF2": -0.02}, {"member": "9.1 per nm², or 1/2 for each (1×1) cell of the unreconstructed face", "r²SCAN+rVV10": 0.0, "RPBE": 0.02, "rev-vdW-DF2": -0.02}, {"member": "13.7 per nm², or 3/4 for each (1×1) cell of the unreconstructed face", "r²SCAN+rVV10": 0.02, "RPBE": 0.04, "rev-vdW-DF2": -0.01}, {"member": "18.2 per nm², or 1 for each (1×1) cell of the unreconstructed face", "r²SCAN+rVV10": -0.05, "RPBE": -0.04, "rev-vdW-DF2": -0.09}, {"member": "27.3 per nm², or 3/2 for each (1×1) cell of the unreconstructed face", "r²SCAN+rVV10": -0.19, "RPBE": -0.17, "rev-vdW-DF2": -0.22}], "agreement": {"margin": 0.03, "all methods": {"on_each_member's_sign": {"agree": 2, "disagree": 0, "too_close_to_tell": 5}, "on_each_pair's_order": {"agree": 9, "disagree": 0, "too_close_to_tell": 12}}, "RPBE against r²SCAN+rVV10": {"on_each_member's_sign": {"agree": 2, "disagree": 0, "too_close_to_tell": 5}, "on_each_pair's_order": {"agree": 11, "disagree": 0, "too_close_to_tell": 10}, "mean_difference": 0.0157, "mean_absolute_difference_as_percent_of_the_mean_size": 34.4, "mean_absolute_difference_in_changes_between_members_as_percent_of_their_mean_size": 8.0}, "rev-vdW-DF2 against r²SCAN+rVV10": {"on_each_member's_sign": {"agree": 2, "disagree": 0, "too_close_to_tell": 5}, "on_each_pair's_order": {"agree": 9, "disagree": 0, "too_close_to_tell": 12}, "mean_difference": -0.0171, "mean_absolute_difference_as_percent_of_the_mean_size": 43.7, "mean_absolute_difference_in_changes_between_members_as_percent_of_their_mean_size": 30.7}}}, {"quantity": "the energy to take off Cu(g), in eV", "methods_and_checks": ["r²SCAN+rVV10. Each value is one local removal from the lowest structure that a search found, with ligands from within 5 Å. What stays behind was only relaxed, so a value is an upper bound, and can jump by several eV between members with the atom that was within reach and how well its hole heals. All the methods share those structures, so their agreement doesn't make such a jump a trend in etching. None has been checked against a measurement. RPBE and rev-vdW-DF2 are single points on the r²SCAN+rVV10 structures and lattice, and of those only rev-vdW-DF2 has dispersion. The cell keeps the untreated lattice, so a modified layer can be strained. Energies have no zero-point, thermal or spin–orbit terms, and none is a barrier."], "members": [{"member": "1.5 per nm², or 1/12 for each (1×1) cell of the unreconstructed face", "note": "Bonds cut: 9 Cu–Cu and 1 Cu–H.", "r²SCAN+rVV10": 5.0, "RPBE": 3.65, "rev-vdW-DF2": 4.32}, {"member": "4.6 per nm², or 1/4 for each (1×1) cell of the unreconstructed face", "note": "Bonds cut: 9 Cu–Cu and 2 Cu–H. With the rest in its lowest known form it would be 4.86 eV in r²SCAN+rVV10.", "r²SCAN+rVV10": 4.96, "RPBE": 3.61, "rev-vdW-DF2": 4.29}, {"member": "6.1 per nm², or 1/3 for each (1×1) cell of the unreconstructed face", "note": "Bonds cut: 9 Cu–Cu and 1 Cu–H.", "r²SCAN+rVV10": 5.05, "RPBE": 3.7, "rev-vdW-DF2": 4.38}, {"member": "9.1 per nm², or 1/2 for each (1×1) cell of the unreconstructed face", "note": "Bonds cut: 9 Cu–Cu and 2 Cu–H.", "r²SCAN+rVV10": 5.21, "RPBE": 3.81, "rev-vdW-DF2": 4.49}, {"member": "13.7 per nm², or 3/4 for each (1×1) cell of the unreconstructed face", "note": "Bonds cut: 9 Cu–Cu and 2 Cu–H.", "r²SCAN+rVV10": 5.09, "RPBE": 3.69, "rev-vdW-DF2": 4.38}, {"member": "18.2 per nm², or 1 for each (1×1) cell of the unreconstructed face", "note": "Bonds cut: 9 Cu–Cu and 3 Cu–H.", "r²SCAN+rVV10": 5.31, "RPBE": 3.87, "rev-vdW-DF2": 4.54}, {"member": "27.3 per nm², or 3/2 for each (1×1) cell of the unreconstructed face", "note": "Bonds cut: 6 Cu–Cu and 3 Cu–H.", "r²SCAN+rVV10": 4.72, "RPBE": 3.42, "rev-vdW-DF2": 4.04}], "agreement": {"margin": 0.03, "all methods": {"on_each_member's_sign": {"agree": 7, "disagree": 0}, "on_each_pair's_order": {"agree": 19, "disagree": 0, "too_close_to_tell": 2}}, "RPBE against r²SCAN+rVV10": {"on_each_member's_sign": {"agree": 7, "disagree": 0}, "on_each_pair's_order": {"agree": 20, "disagree": 0, "too_close_to_tell": 1}, "mean_difference": -1.37, "mean_absolute_difference_as_percent_of_the_mean_size": 27.1, "mean_absolute_difference_in_changes_between_members_as_percent_of_their_mean_size": 24.2}, "rev-vdW-DF2 against r²SCAN+rVV10": {"on_each_member's_sign": {"agree": 7, "disagree": 0}, "on_each_pair's_order": {"agree": 19, "disagree": 0, "too_close_to_tell": 2}, "mean_difference": -0.7, "mean_absolute_difference_as_percent_of_the_mean_size": 13.9, "mean_absolute_difference_in_changes_between_members_as_percent_of_their_mean_size": 18.2}}}, {"quantity": "the energy to take off CuH(g), in eV", "methods_and_checks": ["r²SCAN+rVV10. Each value is one local removal from the lowest structure that a search found, with ligands from within 5 Å. What stays behind was only relaxed, so a value is an upper bound, and can jump by several eV between members with the atom that was within reach and how well its hole heals. All the methods share those structures, so their agreement doesn't make such a jump a trend in etching. None has been checked against a measurement. RPBE and rev-vdW-DF2 are single points on the r²SCAN+rVV10 structures and lattice, and of those only rev-vdW-DF2 has dispersion. The cell keeps the untreated lattice, so a modified layer can be strained. Energies have no zero-point, thermal or spin–orbit terms, and none is a barrier."], "members": [{"member": "1.5 per nm², or 1/12 for each (1×1) cell of the unreconstructed face", "note": "Bonds cut: 9 Cu–Cu and 3 Cu–H. It had none of its 1 ligand, and took 1 from other atoms.", "r²SCAN+rVV10": 4.8, "RPBE": 3.29, "rev-vdW-DF2": 3.99}, {"member": "4.6 per nm², or 1/4 for each (1×1) cell of the unreconstructed face", "note": "Bonds cut: 9 Cu–Cu and 3 Cu–H. It had none of its 1 ligand, and took 1 from other atoms.", "r²SCAN+rVV10": 4.64, "RPBE": 3.13, "rev-vdW-DF2": 3.84}, {"member": "6.1 per nm², or 1/3 for each (1×1) cell of the unreconstructed face", "note": "Bonds cut: 9 Cu–Cu and 3 Cu–H. It had none of its 1 ligand, and took 1 from other atoms.", "r²SCAN+rVV10": 4.59, "RPBE": 3.08, "rev-vdW-DF2": 3.8}, {"member": "9.1 per nm², or 1/2 for each (1×1) cell of the unreconstructed face", "note": "Bonds cut: 9 Cu–Cu and 3 Cu–H. It had none of its 1 ligand, and took 1 from other atoms.", "r²SCAN+rVV10": 4.43, "RPBE": 2.89, "rev-vdW-DF2": 3.65}, {"member": "13.7 per nm², or 3/4 for each (1×1) cell of the unreconstructed face", "note": "Bonds cut: 9 Cu–Cu and 3 Cu–H. It had 1 of its 1 ligand already.", "r²SCAN+rVV10": 4.61, "RPBE": 3.04, "rev-vdW-DF2": 3.8}, {"member": "18.2 per nm², or 1 for each (1×1) cell of the unreconstructed face", "note": "Bonds cut: 9 Cu–Cu and 4 Cu–H. It had 1 of its 1 ligand already.", "r²SCAN+rVV10": 4.54, "RPBE": 2.93, "rev-vdW-DF2": 3.7}, {"member": "27.3 per nm², or 3/2 for each (1×1) cell of the unreconstructed face", "note": "Bonds cut: 6 Cu–Cu and 4 Cu–H. It had 1 of its 1 ligand already.", "r²SCAN+rVV10": 3.79, "RPBE": 2.39, "rev-vdW-DF2": 3.08}], "agreement": {"margin": 0.03, "all methods": {"on_each_member's_sign": {"agree": 7, "disagree": 0}, "on_each_pair's_order": {"agree": 19, "disagree": 0, "too_close_to_tell": 2}}, "RPBE against r²SCAN+rVV10": {"on_each_member's_sign": {"agree": 7, "disagree": 0}, "on_each_pair's_order": {"agree": 19, "disagree": 0, "too_close_to_tell": 2}, "mean_difference": -1.52, "mean_absolute_difference_as_percent_of_the_mean_size": 33.9, "mean_absolute_difference_in_changes_between_members_as_percent_of_their_mean_size": 22.2}, "rev-vdW-DF2 against r²SCAN+rVV10": {"on_each_member's_sign": {"agree": 7, "disagree": 0}, "on_each_pair's_order": {"agree": 19, "disagree": 0, "too_close_to_tell": 2}, "mean_difference": -0.791, "mean_absolute_difference_as_percent_of_the_mean_size": 17.6, "mean_absolute_difference_in_changes_between_members_as_percent_of_their_mean_size": 13.4}}}]}